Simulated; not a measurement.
{"formula": "MgZn2S3", "space_group": "Imm2", "property": "large polarons", "method": {"name": "r²SCAN, by Fröhlich's model and Feynman's solution of it, from the band masses, the Born charges and the vibrations at Γ", "program": "dft", "known_error": "In our tests on six simple semiconductors and halides, the electrons' coupling lay within 20% of the value that follows from measurements in five (listed by Devreese, arXiv:cond-mat/0004497) and was half of it in CuCl (whose measured phonon we took from memory), and holes, edges of d or f bands and compounds of Pb, Bi or Po weren't tested."}, "notes": ["Masses are in electron masses, at the polar phonons' energy from each band edge, and α is the Fröhlich coupling. The model leaves out short-range forces, which can trap a carrier whatever its α.", "The remaining notes are on the crystal's structure and ground state.", "The gap in r²SCAN is typically 20 to 30% too narrow, by our tests."], "values": {"electron_frohlich_coupling": 0.657, "electron_polaron_binding_meV": 30, "electron_polaron_mass_m_e": 0.25, "hole_frohlich_coupling": 1.43, "hole_polaron_binding_meV": 66, "hole_polaron_mass_m_e": 1.3, "mean_longitudinal_polar_phonon_meV": 45}, "structure": {"cell": {"a": 3.869, "b": 11.63, "c": 5.489}, "sites": [["Mg", "2a", 0, 0, 0], ["Zn", "4d", 0, 0.3315, 0.001], ["S", "2b", 0, 0.5, 0.2335], ["S", "4d", 0, 0.1716, 0.2585]], "relaxed_in": "r²SCAN", "starting_structure": "a calculated one from the Alexandria database"}, "ground_state": {"method": "r²SCAN", "program": "dft", "energy_above_hull_meV_per_atom": 21, "magnetic_order": "none"}, "notes_on_the_results": {"notes": ["ε∞ is 4.80 and ε₀ is 7.75, and 1/ε∞ − 1/ε₀, as a mean over directions, is 0.0793. The longitudinal polar modes that screen most lie between 39 and 50 meV.", "Electrons, at Γ: the conductivity mass is 0.23, and α uses ⟨√m⟩² = 0.23. Summed over the polar modes, α is 0.66, and with a mean phonon of 45 meV the length √(ħ/2mω) is 19.3 Å. The polaron is bound by 30.0 meV, and its mass is 0.25.", "Holes, at Γ: the conductivity mass is 1.0, and α uses ⟨√m⟩² = 1.1, over 3 bands. Summed over the polar modes, α is 1.43, and with a mean phonon of 45 meV the length √(ħ/2mω) is 8.8 Å. The polaron is bound by 66.1 meV, and its mass is 1.3. By direction and band, the masses run from about 0.22 to 3.1 or more, so one mass stands for them only roughly."]}, "run_times": {"this_property": ["r²SCAN DFPT Γ-point phonons, permittivity and Born charges with their ground state (6 atoms, 72 k-points, 72-point k-mesh for the density and further k-points of its own for the field's response): 30 s on 4 vCPUs (AMD EPYC).", "r²SCAN single point with band energies (6 atoms, 72 k-points, bands at 56 k-points): 5 s on 4 vCPUs (AMD EPYC).", "Together these used 2.3 vCPU-minutes."]}}